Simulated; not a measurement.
{"formula": "ZrTiS4", "space_group": "C2/m", "property": "effective masses", "method": {"name": "r²SCAN+rVV10 without spin–orbit coupling or phonons, as the bare bands' conductivity masses, averaged over each edge's carriers at 300 K", "program": "The DFT code and BoltzTraP2 26.3.1"}, "notes": ["The layers lie in the bc plane.", "A carrier's mass is the harmonic mean over directions.", "The distance to the next band is the least at one k-point, among the states within 0.1 eV of the edge.", "Coordinates of k are in the reciprocal axes of the conventional cell."], "caution": "Some of these results are doubtful; see the notes after them.", "structure": {"cell": {"a": 13.111, "b": 3.549, "c": 6.15, "beta": 117.79}, "sites": [["Zr", "2a", 0, 0, 0], ["Ti", "2d", 0, 0.5, 0.5], ["S", "4i", 0.121, 0, 0.7741], ["S", "4i", 0.3758, 0, 0.6961]], "relaxed_in": "r²SCAN+rVV10", "starting_structure": "a calculated one from the Alexandria database"}, "values": {"electron_mass_mₑ": 0.77, "electron_masses_by_direction_mₑ": {"along b": 0.55, "along c": 0.63, "normal to the bc plane": 2.1}, "electron_mass_within_layers_mₑ": 0.58, "electron_density_of_states_mass_mₑ": 1.9, "effective_density_of_conduction_states_at_300_K_per_cm3": 6.6e+19, "conduction_bottom_at": "zone-boundary point k = (0.5, 0.5, −0.5)", "distance_to_the_next_conduction_band_eV": 0.22, "hole_mass_mₑ": 0.68, "hole_masses_by_direction_mₑ": {"normal to the bc plane": 0.28, "along b": 2.3, "along c": 2.3}, "hole_mass_within_layers_mₑ": 2.3, "hole_density_of_states_mass_mₑ": 2.7, "effective_density_of_valence_states_at_300_K_per_cm3": 1.1e+20, "valence_top_at": "near k = (0, 0.08, 0)", "distance_to_the_next_valence_band_eV": 0.01}, "ground_state": {"method": "r²SCAN+rVV10", "program": "dft", "energy_above_hull_meV_per_atom": 24, "magnetic_order": "none"}, "notes_on_the_results": {"notes": ["The gap of these bands, 0.57 eV, is well under HSE06's with spin–orbit coupling, 1.10, so a light band's mass is probably too light.", "The remaining notes are on the crystal's structure and ground state.", "At its size, the gap in r²SCAN+rVV10 is typically 20 to 40% too narrow, by our tests, and can be under half the real one."], "on_the_method": {"known_error": "These bands' gap is far from HSE06's, which our tests don't cover, and a light band's mass can then be off by a factor of two or more."}}, "run_times": {"this_property": ["r²SCAN+rVV10 single point with band energies, 2 runs (6 atoms, 200 k-points): 8 s (bands at 121 k-points) and 8 s (bands at 1 k-point) on 4 vCPUs (AMD EPYC).", "r²SCAN+rVV10 single point with band energies, 4 runs (6 atoms, 200 k-points): from 7 s (bands at 299 k-points) to 9 s (bands at 320 k-points) on 16 vCPUs (AMD EPYC), summing to 30 s.", "BoltzTraP2, band interpolation and Boltzmann transport (6 atoms, 5 bands, 649 irreducible k-points): 9 s on 4 vCPUs (Intel Xeon).", "Together these used 9.7 vCPU-minutes."]}}